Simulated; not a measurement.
{"formula": "Hf2TiS6", "space_group": "C2/m", "property": "point defect", "of": {"defect": "Al on Hf's site"}, "method": {"name": "HSE06 supercell at one k-point, with the atoms held where r²SCAN+rVV10 left them after a search in PBEsol, and corrected for its size", "program": "VASP 6.6.1, with our DFT code for the band gap and the permittivities, and pydefect 0.10.1 for the correction"}, "notes": ["Charges from +1 to −1 were calculated, in a supercell of 54 atoms whose images lie 10.7 Å apart. There, at one mean-value k-point, away from Γ, VASP relaxed ten defect structures with PBEsol, and then, with r²SCAN+rVV10, the best at each charge that the defect held. A relaxation stops, often at its first step in the second functional, once it is predicted to gain under 4 meV more in the first or 8 meV in the second, and that gain is counted. One that runs out of steps may have up to 50 meV left. The size correction (after Kumagai and Oba) uses a static permittivity of 6 to over 200 by axis.", "VASP then ran HSE06 on three of the defect's structures and on the perfect cell, with the atoms held. Those are the states that were stable in r²SCAN or might become so, and the hybrid hasn't tested any other charge. The valence-band top is the perfect cell's highest level, moved by r²SCAN's step from its k-point to the true top, and the gap of 1.3 eV is HSE06's by our DFT code. These values leave out spin–orbit coupling, which hardly changes the ground state's gap.", "This Al has no valence electron left to give once the defect's charge is −1, so at +1 the further holes are on the host's atoms. Only the nearest neighbours are listed, so longer bonds may be left out."], "caution": "The crystal's structure or ground state is in some doubt; see the notes after the results.", "structure": {"cell": {"a": 13.21, "b": 3.564, "c": 8.495, "beta": 105.65}, "sites": [["Hf", "4i", 0.3342, 0, 0.6719], ["Ti", "2a", 0, 0, 0], ["S", "4i", 0.0262, 0, 0.2949], ["S", "4i", 0.306, 0, 0.3623], ["S", "4i", 0.3689, 0, 0.9778]], "relaxed_in": "r²SCAN+rVV10", "starting_structure": "a calculated one from the Alexandria database"}, "values": {"host_band_gap_eV": 1.31, "stable_charges": [1, -1], "transition_levels": [{"charges": "+1/-1", "above_valence_band_eV": 0.29, "below_conduction_band_eV": 1.02}]}, "ground_state": {"method": "r²SCAN+rVV10", "program": "our DFT code", "energy_above_hull_meV_per_atom": 14, "magnetic_order": "none"}, "notes_on_the_results": {"notes": ["As the Fermi level rises through the gap, the defect's charge goes from +1 to −1. (+1/−1) lies 0.29 eV above the valence-band top and 1.02 eV below the conduction-band bottom. It takes more than one electron at once (negative U), and there the charge 0 lies 0.29 eV higher by a hydrogen-like estimate.", "Counting from the valence-band top, the study from r²SCAN+rVV10's energies, in the same gap, has (+1/−1) at 0.11 eV.", "At a charge of −1, it has 6 S at 2.42 to 2.46 Å, where Hf had 6 S at 2.51 to 2.56 Å. At a charge of +1, it has 6 S at 2.28 to 2.54 Å, where Hf had 6 S at 2.51 to 2.56 Å, and lies 0.4 Å off the site, and two S have formed a bond of 2.19 Å.", "The remaining notes are on the crystal's structure and ground state.", "At its size, the gap in r²SCAN+rVV10 is typically 20 to 40% too narrow, by our tests, and can be under half the real one."], "on_the_method": {"known_error": "Only two deep acceptors' levels were checked, which were 0.06 and 0.13 eV deeper than measured."}}, "run_times": {"this_property": ["Our DFT code, r²SCAN single point, 2 runs (9 atoms): 7 s (60 k-points) and 16 s (225 k-points) on 4 vCPUs (AMD EPYC).", "Our DFT code, r²SCAN single point with band energies (9 atoms, 120 k-points, bands at 206 k-points): 10 s on 16 vCPUs (AMD EPYC).", "Our DFT code, r²SCAN single point with band energies (9 atoms, 120 k-points, bands at 52 k-points): 15 s on 4 vCPUs (AMD EPYC).", "Our DFT code, HSE06 single point with band energies (9 atoms, 96 k-points, bands at 8 k-points): 60 min on 16 vCPUs (AMD EPYC).", "Our DFT code, r²SCAN single point with band energies (9 atoms, 135 k-points, bands at 4 k-points): 9 s on 4 vCPUs (AMD EPYC).", "Our DFT code, r²SCAN DFPT Γ-point phonons, permittivity and Born charges with their ground state (9 atoms, 225 k-points, further k-points of its own for the field's response): 67 s on 16 vCPUs (AMD EPYC).", "Our DFT code, r²SCAN DFPT Γ-point phonons with their ground state (9 atoms, 960 k-points): 1.7 min on 16 vCPUs (AMD EPYC).", "pydefect, finite-size charge corrections, 19 runs: 2 to 4 s each on 4 vCPUs (Intel Xeon), summing to 54 s.", "Its runs, timed or not, include those on the perfect crystal, and the semilocal search for the defect's structures."]}}